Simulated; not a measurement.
{"formula": "Ta3N5", "space_group": "Cmcm", "property": "point defect", "of": {"defect": "In on Ta's site", "site": ["Ta", "8f", 0, 0.1334, 0.56]}, "method": {"name": "HSE06 supercell at one k-point, with the atoms relaxed from where r²SCAN left them after a search in PBEsol, and corrected for its size, with r²SCAN's changes of energy in a larger supercell of 160 atoms", "program": "VASP 6.6.1, with our DFT code for the band gap and the permittivities, and pydefect 0.10.1 for the correction", "known_error": "This sort of defect wasn't checked systematically, but donors' levels deeper than 0.1 eV were 0.3 eV from measured ones on average, and anion vacancies' 0.5 eV; those tests had no larger supercell and no relaxation in the hybrid. This method failed a later check on impurities of many sorts, though it would have passed without the cases in Ge. It missed 11 of 52 measured levels, and we allowed at most a fifth. With each missed one put at a band edge, it was off by 17% of the gap on average, and a guess of mid-gap by 24%. That leaves out 54 more, which it hadn't settled or hadn't been run for. Of the 33 in hosts other than Ge it missed 2, and was off by 9%, against that guess's 24%."}, "notes": ["This In has no valence electron left to give once the defect's charge is −2, so at +4 the further holes are on the host's atoms. Only the nearest neighbours are listed, so longer bonds may be left out. An element's sites are numbered in the order in which the structure lists them.", "The remaining notes are on the crystal's structure and ground state.", "The gap in r²SCAN is typically 20 to 30% too narrow, by our tests."], "caution": "Some of these results are doubtful; see the notes after them.", "structure": {"cell": {"a": 3.873, "b": 10.26, "c": 10.296}, "sites": [["Ta", "4c", 0, 0.1968, 0.25], ["Ta", "8f", 0, 0.1334, 0.56], ["N", "4c", 0, 0.7631, 0.25], ["N", "8f", 0, 0.047, 0.1188], ["N", "8f", 0, 0.3079, 0.0741]], "relaxed_in": "r²SCAN", "starting_structure": "a measured one from the Crystallography Open Database"}, "values": {"host_band_gap_eV": 2.24, "stable_charges": null, "transition_levels": [{"charges": "+4/-2", "above_valence_band_eV": null, "below_conduction_band_eV": null}]}, "ground_state": {"method": "r²SCAN", "program": "our DFT code", "energy_above_hull_meV_per_atom": 0, "magnetic_order": "none"}, "notes_on_the_results": {"notes": ["Charges from +4 to −2 were calculated, in a supercell of 80 atoms whose images lie 10.3 Å apart. There, at one mean-value k-point, away from Γ, VASP relaxed 96 defect structures with PBEsol, and then, with r²SCAN, the best at each charge that the defect held. A relaxation stops, often at its first step in the second functional, once it is predicted to gain under 4 meV more in the first or 8 meV in the second, and that gain is counted. One that runs out of steps may have up to 50 meV left. The size correction (after Kumagai and Oba) uses a static permittivity of 33 to 56 by axis. Each of two sites of Ta had its own search through the charges. The numbers here are for the site Ta2, on which the defect costs least in r²SCAN, to within 0.05 eV, at a charge of +4.", "VASP then relaxed the perfect cell and eight of the defect's structures in HSE06, on the same lattice. The perfect cell's atoms moved by up to 0.01 Å, which gained 0.02 eV, and the defect's structures were given the same moves beforehand. The valence-band top is the perfect cell's highest level, moved by r²SCAN's step from its k-point to the true top, and the gap of 2.2 eV is HSE06's by our DFT code. These values leave out spin–orbit coupling, which hardly changes the ground state's gap.", "With r²SCAN, VASP also relaxed the states that are stable or nearly so in a larger supercell, of 160 atoms whose images lie 12.9 Å apart, and corrected them likewise. That changed their energies by +0.14 eV at +4, +0.10 eV at +3, +0.05 eV at +2, 0.00 eV at +1, +0.06 eV at 0, +0.05 eV at −1 and +0.06 eV at −2. HSE06 wasn't run in that cell, and its energies at those charges are given the same changes.", "As the Fermi level rises through the gap, the defect's charge seems to go from +4 to −2. (+4/−2) isn't settled: at a charge of 0, a further hole may well be held like the one before it, but this method can't show by how much. The charge of +4 may not be stable at all, since the state at a charge of 0 may lie lower.", "Counting from the valence-band top, the study from r²SCAN's energies, in the same gap, has (+4/−2) unsettled at 0.82 eV. Not all of that study's levels are settled.", "At a charge of −2, it has 6 N at 2.08 to 2.46 Å, where Ta had 6 N at 1.95 to 2.25 Å. At a charge of +4, it has 4 N at 2.04 to 2.18 Å, where Ta had 6 N at 1.95 to 2.25 Å (of which 2 N are now 2.56 to 2.62 Å away), and one N atom has moved 1.7 Å off its site, and two N have formed a bond of 1.12 Å.", "The defect's own relaxation in HSE06 gained 0.07 eV at +4, 0.04 eV at +3, 0.07 eV at +2, 0.01 eV at +1, 0.03 eV at 0, 0.07 eV at −1 and 0.01 eV at −2.", "The following capture's numbers are only for information, and aren't settled, since one of its two states isn't counted as stable. At a charge of +4 the defect can capture an electron from the conduction-band bottom, which frees 1.13 eV. The atoms then move, by 2.4 amu^½ Å in mass-weighted distance, and give 0.72 eV to phonons, so the emission peaks at 0.41 eV. Of that relaxation, 0.17 eV is the correction for the cell's size, mostly for the ions' polarisation beyond it. The motion and its forces are only those within the cell. By the forces that set off that motion, the phonons' mean energy is 103 meV, and so the Huang–Rhys factor is 7.0. That makes the band 0.64 eV wide at half its height in the cold, and 0.65 eV at 300 K. The two states' parabolas cross 0.06 eV up, which is the classical barrier to capture without light. Any error in HSE06's gap passes into these energies. This capture is at the level (+4/+3), 1.10 eV above the valence-band top and 1.13 eV below the conduction-band bottom. That isn't among the levels above, since the state at a charge of +3 misses being stable by 0.21 eV where it comes nearest. In that state, with one unpaired electron and 70% of the atoms' spin on two N, it has 6 N at 2.05 to 2.47 Å, where Ta had 6 N at 1.95 to 2.25 Å, and one N atom has moved 1.6 Å off its site, and two N have formed a bond of 1.18 Å.", "The levels on the other site are only for information, and are from r²SCAN's energies in the first supercell, counted from HSE06's valence-band top. On Ta1 it costs 0.27 eV less in mid-gap, and has (+4/−2) at 0.67 eV.", "These further numbers aren't settled. By HSE06's own states, at +4, +3, +2, +1, 0, −1 and −2, (0/−1) lies 0.48 eV inside the valence band, and (+4/−2) lies 0.89 eV above the valence-band top.", "No functional gave this defect settled charges or levels, so there are none to compare.", "Across a series of dopants on Ta's site in this crystal, r²SCAN and HSE06 agree on the trend of the levels that both give as values. Among 7 dopants, 10 pairs of those levels have the same charges and lie at least 5% of the gap apart in some functional, and both put 10 of these pairs in the same order. That leaves out any level that one of them doesn't settle, on which they may agree less. On whether a dopant can turn positive, negative, both or neither anywhere in the gap, they agree for 10 of the 10 whose stable charges both give. DD-RSH-CAM has too few of those levels to be compared."]}, "run_times": {"this_property": ["Our DFT code, r²SCAN single point (16 atoms, 48 k-points): 7 s on 4 vCPUs (AMD EPYC).", "Our DFT code, HSE06 single point with band energies (16 atoms, 81 k-points, bands at 10 k-points): 2.4 min on 16 vCPUs (AMD EPYC).", "Our DFT code, r²SCAN single point with band energies (16 atoms, 96 k-points, bands at 4 k-points): 10 s on 4 vCPUs (AMD EPYC).", "Our DFT code, r²SCAN DFPT Γ-point phonons, permittivity and Born charges with their ground state (16 atoms, 80 k-points, further k-points of its own for the field's response): 58 s on 16 vCPUs (Intel Xeon).", "pydefect, finite-size charge corrections, 116 runs: 2 to 5 s each on 4 vCPUs, summing to 4.8 min.", "Its runs, timed or not, include those on the perfect crystal, and the semilocal search for the defect's structures."]}}